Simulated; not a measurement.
{"material": "amorphous Zn₀.₈Mg₀.₂O₁ on GaN", "family": "amorphous insulators on GaN and silicon carbide", "design": {"channel": "GaN", "host": "Zn", "guest": "Mg", "share": 0.2, "nitrogen": 0}, "what": "one cell of amorphous Zn₀.₈Mg₀.₂O₁", "formula": "Mg14Zn56O70", "method": "Quenched from the melt with the learned potential PET-MAD, which also gave the vibrations, and relaxed with its cell in r²SCAN (our DFT code). The gap with vibrations is from one snapshot, so its difference from the gap at rest is noisy. A gap is at Γ. It passes over one filled level for every 20 anions, and up to as many empty ones that are spread over fewer than ten atoms. The optical permittivity is from r²SCAN in VASP.", "check_against_measurements": {"summary": "Barriers for holes were compared with 18 photoemission values from three groups, mostly of simple oxides on GaN. A change of insulator within one group's values was 0.63 eV off, against 1.03 eV for predicting no change, but among the metal oxides alone it was hardly better than predicting no change. Barriers for electrons failed the same check (1.6 eV off, no better than no change), and oxynitrides, the interface's own dipole and the other properties are unchecked.", "properties": {"barrier for holes": {"bar": "missed, with an error in a change of 0.63 eV, where 0.5 was allowed and predicting no change gives 1.03", "least_change_taken_as_resolved": "0.65 eV"}}, "failed": {"barrier for electrons": "an error in a change of 1.63 eV, against a bar of 0.50 and 1.60 for predicting no change"}}, "known_limit": "Against 12 measured cases on GaN and SiC, ten of this method's conduction edges were within about 0.8 eV, as often high as low. MgO's was about 3 eV too low, and that of an oxide of Al and Ti 1.5 eV too high. So a change in the barrier for electrons between insulators was no better than predicting none.", "caveats": ["By our own rule, a cell is partly crystallised if its cations' strongest Bragg peak is over half a perfect crystal's. Glassy ones have 0.15 to 0.4 of it, and some lie between.", "The hybrid's gaps of these glasses can miss those of real films by about 2 eV either way. Silica's is 9.9 eV against a measured 8.9 (Afanas'ev and Stesmans, 2000), and MgO's barriers on GaN are 2.3 eV for holes and 0.1 for electrons, against a measured 1.2 and 2.8 (Supardan and colleagues, 2019)."], "quench_ps": 15.6, "partly_crystallised": false, "density_g_cm3": 4.781, "optical_permittivity_zz": 3.893, "gap_ev": {"r2scan": 1.555, "hse06": 2.71, "dielectric_dependent_pbe0": 3.499, "dielectric_dependent_pbe0_with_vibrations": 3.298}, "cations": {"Mg": {"anions_around": 4.571, "median_bond_angstrom": 2.031}, "Zn": {"anions_around": 3.786, "median_bond_angstrom": 1.965}}, "largest_force_left_ev_angstrom": 0.037, "structure_from_learned_potential": {"lattice_angstrom": [[12.12, 0.0, 0.0], [0.0, 12.12, 0.0], [0.0, 0.0, 12.12]], "sites_fractional": [["Zn", 0.0105, 0.5924, 0.8705], ["Zn", 0.8465, 0.9977, 0.2675], ["O", 0.6782, 0.8782, 0.6162], ["O", 0.1995, 0.1101, 0.0776], ["Zn", 0.5574, 0.1615, 0.1721], ["Zn", 0.8435, 0.56, 0.5499], ["Mg", 0.5362, 0.5955, 0.4295], ["Zn", 0.7842, 0.7127, 0.3478], ["O", 0.3803, 0.5278, 0.0398], ["O", 0.0364, 0.039, 0.9322], ["O", 0.4554, 0.0681, 0.1001], ["Zn", 0.773, 0.6076, 0.7844], ["O", 0.2985, 0.7493, 0.403], ["O", 0.0051, 0.3045, 0.7965], ["O", 0.0938, 0.7442, 0.2662], ["O", 0.508, 0.6635, 0.267], ["O", 0.2204, 0.8561, 0.9087], ["Zn", 0.1219, 0.9934, 0.3206], ["Zn", 0.9351, 0.0812, 0.6121], ["Zn", 0.7289, 0.057, 0.8426], ["Mg", 0.9622, 0.8526, 0.4666], ["O", 0.8914, 0.9325, 0.5823], ["Mg", 0.653, 0.7101, 0.5965], ["O", 0.1581, 0.4983, 0.4249], ["Zn", 0.7826, 0.2137, 0.3343], ["O", 0.2752, 0.9745, 0.2905], ["Zn", 0.6905, 0.9012, 0.124], ["Zn", 0.1399, 0.3675, 0.7686], ["O", 0.0129, 0.5157, 0.2267], ["Mg", 0.3842, 0.348, 0.8086], ["Zn", 0.2524, 0.5578, 0.7557], ["O", 0.7857, 0.064, 0.3938], ["O", 0.6512, 0.7226, 0.4287], ["Mg", 0.6142, 0.7294, 0.934], ["Zn", 0.6816, 0.422, 0.4439], ["Zn", 0.3159, 0.0621, 0.1694], ["Zn", 0.6201, 0.4482, 0.7002], ["O", 0.8376, 0.9491, 0.8217], ["Zn", 0.0688, 0.7208, 0.6662], ["Zn", 0.1381, 0.0858, 0.5514], ["Zn", 0.9479, 0.2924, 0.6497], ["Zn", 0.4636, 0.8865, 0.1079], ["Zn", 0.3457, 0.9819, 0.4316], ["O", 0.2963, 0.0675, 0.5536], ["Zn", 0.0077, 0.9581, 0.788], ["Zn", 0.3926, 0.6254, 0.1687], ["Zn", 0.6331, 0.6056, 0.1846], ["O", 0.0851, 0.5712, 0.7347], ["O", 0.7062, 0.2028, 0.1872], ["O", 0.0081, 0.0012, 0.2222], ["Zn", 0.1692, 0.4413, 0.2401], ["O", 0.8751, 0.5877, 0.3984], ["O", 0.7313, 0.814, 0.0015], ["Zn", 0.4166, 0.3475, 0.322], ["O", 0.3548, 0.275, 0.4431], ["O", 0.9661, 0.8108, 0.0483], ["O", 0.2515, 0.4261, 0.8599], ["Zn", 0.2812, 0.8202, 0.7636], ["O", 0.0249, 0.2026, 0.5234], ["Zn", 0.5362, 0.9467, 0.5999], ["Zn", 0.2484, 0.7936, 0.2543], ["Zn", 0.9715, 0.192, 0.9012], ["Zn", 0.8644, 0.9169, 0.9757], ["Zn", 0.672, 0.3657, 0.1896], ["O", 0.5739, 0.9043, 0.2186], ["O", 0.2318, 0.7631, 0.6281], ["O", 0.2279, 0.4316, 0.6428], ["O", 0.5153, 0.318, 0.1981], ["O", 0.4816, 0.8226, 0.9586], ["Zn", 0.1717, 0.8007, 0.4835], ["O", 0.1158, 0.3954, 0.0738], ["Zn", 0.5355, 0.1687, 0.741], ["O", 0.6719, 0.5196, 0.564], ["Zn", 0.8056, 0.1702, 0.069], ["Zn", 0.6867, 0.201, 0.5747], ["O", 0.4395, 0.2981, 0.9546], ["O", 0.3846, 0.2187, 0.711], ["O", 0.4896, 0.6681, 0.5792], ["Zn", 0.9714, 0.3197, 0.4312], ["O", 0.0381, 0.7126, 0.5073], ["Mg", 0.8426, 0.5076, 0.2591], ["O", 0.5527, 0.1047, 0.5871], ["Zn", 0.0909, 0.4967, 0.5785], ["O", 0.1267, 0.6324, 0.9861], ["O", 0.5726, 0.0654, 0.8584], ["O", 0.6211, 0.58, 0.0177], ["O", 0.8192, 0.682, 0.6512], ["O", 0.8055, 0.4192, 0.1092], ["O", 0.6272, 0.6846, 0.7804], ["O", 0.0061, 0.7974, 0.7897], ["Zn", 0.7486, 0.9642, 0.5052], ["O", 0.2874, 0.3317, 0.2062], ["Zn", 0.4018, 0.3669, 0.0921], ["O", 0.4076, 0.4931, 0.4116], ["Zn", 0.0332, 0.0786, 0.0909], ["O", 0.6739, 0.4845, 0.2984], ["Zn", 0.1902, 0.2632, 0.0921], ["Mg", 0.0347, 0.6109, 0.3708], ["Zn", 0.0968, 0.6291, 0.1448], ["O", 0.3427, 0.6725, 0.8189], ["O", 0.2445, 0.5842, 0.217], ["O", 0.0784, 0.0616, 0.6981], ["O", 0.7863, 0.6562, 0.1918], ["Mg", 0.4134, 0.186, 0.5522], ["O", 0.6788, 0.2722, 0.4375], ["O", 0.34, 0.0502, 0.8732], ["O", 0.6301, 0.2891, 0.7046], ["O", 0.8657, 0.6073, 0.9236], ["O", 0.8971, 0.3263, 0.2981], ["Zn", 0.2208, 0.4945, 0.9993], ["Zn", 0.7649, 0.2912, 0.7948], ["O", 0.9471, 0.4264, 0.5593], ["Mg", 0.8241, 0.84, 0.6991], ["O", 0.4843, 0.4766, 0.7844], ["Zn", 0.0796, 0.7879, 0.9373], ["O", 0.8015, 0.185, 0.9072], ["Mg", 0.2926, 0.4091, 0.498], ["Mg", 0.3808, 0.7773, 0.5509], ["Mg", 0.5453, 0.8097, 0.3436], ["O", 0.4107, 0.9083, 0.7027], ["O", 0.8747, 0.8461, 0.33], ["O", 0.8237, 0.1862, 0.663], ["Zn", 0.8394, 0.7001, 0.0516], ["Mg", 0.3297, 0.7453, 0.9677], ["Zn", 0.1984, 0.0176, 0.9336], ["O", 0.4662, 0.8912, 0.463], ["Zn", 0.9787, 0.8337, 0.2054], ["O", 0.7436, 0.4491, 0.8189], ["Zn", 0.4449, 0.1431, 0.9527], ["Zn", 0.2893, 0.5926, 0.3746], ["Zn", 0.504, 0.508, 0.9374], ["O", 0.3383, 0.7852, 0.1264], ["Mg", 0.9616, 0.366, 0.1389], ["Zn", 0.4717, 0.9358, 0.8497], ["O", 0.9616, 0.2185, 0.0671], ["Zn", 0.3205, 0.0631, 0.7145], ["Zn", 0.4776, 0.6354, 0.7339], ["Zn", 0.7598, 0.4852, 0.976], ["O", 0.1009, 0.9448, 0.4642], ["O", 0.8105, 0.0064, 0.1064]]}, "structure_after_r2scan": {"lattice_angstrom": [[12.285, -0.076, 0.179], [-0.076, 12.067, -0.144], [0.179, -0.144, 12.003]], "sites_fractional": [["Zn", 0.01, 0.5853, 0.8711], ["Zn", 0.8501, 0.0012, 0.2701], ["O", 0.6748, 0.8759, 0.6146], ["O", 0.1988, 0.1076, 0.0826], ["Zn", 0.5571, 0.1609, 0.1706], ["Zn", 0.8476, 0.5616, 0.553], ["Mg", 0.5322, 0.5938, 0.4172], ["Zn", 0.7838, 0.7162, 0.3496], ["O", 0.3808, 0.5255, 0.0387], ["O", 0.0412, 0.0393, 0.9314], ["O", 0.4536, 0.0681, 0.1017], ["Zn", 0.7741, 0.6074, 0.7845], ["O", 0.2962, 0.7507, 0.4034], ["O", 0.0066, 0.3069, 0.7968], ["O", 0.0916, 0.7465, 0.265], ["O", 0.5067, 0.6653, 0.2629], ["O", 0.2244, 0.8535, 0.9161], ["Zn", 0.1214, 0.0005, 0.3235], ["Zn", 0.9304, 0.0848, 0.6062], ["Zn", 0.7272, 0.0553, 0.8477], ["Mg", 0.9645, 0.8522, 0.467], ["O", 0.8865, 0.9343, 0.5799], ["Mg", 0.651, 0.7032, 0.5953], ["O", 0.1553, 0.4942, 0.4201], ["Zn", 0.7761, 0.2163, 0.3345], ["O", 0.273, 0.976, 0.2922], ["Zn", 0.6933, 0.907, 0.1249], ["Zn", 0.1449, 0.3584, 0.7655], ["O", 0.0094, 0.5159, 0.2264], ["Mg", 0.3876, 0.3467, 0.8108], ["Zn", 0.25, 0.5551, 0.7548], ["O", 0.7834, 0.0686, 0.397], ["O", 0.6474, 0.7223, 0.4258], ["Mg", 0.6163, 0.7293, 0.9346], ["Zn", 0.6838, 0.4282, 0.4482], ["Zn", 0.3145, 0.0674, 0.1734], ["Zn", 0.624, 0.4464, 0.7056], ["O", 0.8372, 0.9501, 0.8226], ["Zn", 0.0644, 0.7197, 0.6666], ["Zn", 0.1397, 0.0917, 0.5567], ["Zn", 0.9515, 0.2964, 0.6492], ["Zn", 0.4651, 0.8882, 0.1097], ["Zn", 0.3433, 0.9755, 0.4323], ["O", 0.2948, 0.0657, 0.5575], ["Zn", 0.0086, 0.959, 0.7849], ["Zn", 0.3907, 0.6268, 0.1686], ["Zn", 0.6343, 0.6076, 0.1836], ["O", 0.0871, 0.5722, 0.7331], ["O", 0.7029, 0.203, 0.1867], ["O", 0.0097, 0.005, 0.2262], ["Zn", 0.1686, 0.4415, 0.2421], ["O", 0.8729, 0.5928, 0.3993], ["O", 0.7334, 0.8131, 0.0021], ["Zn", 0.4183, 0.3456, 0.3196], ["O", 0.3576, 0.2697, 0.4409], ["O", 0.9661, 0.8122, 0.0488], ["O", 0.2526, 0.4221, 0.8566], ["Zn", 0.2789, 0.8171, 0.7662], ["O", 0.0301, 0.2066, 0.518], ["Zn", 0.537, 0.9445, 0.5952], ["Zn", 0.2455, 0.7936, 0.2549], ["Zn", 0.9738, 0.1889, 0.8963], ["Zn", 0.8684, 0.9144, 0.9738], ["Zn", 0.6702, 0.3667, 0.1923], ["O", 0.5738, 0.9093, 0.2185], ["O", 0.2306, 0.7623, 0.6294], ["O", 0.2248, 0.4281, 0.638], ["O", 0.5154, 0.319, 0.1932], ["O", 0.4849, 0.8218, 0.9575], ["Zn", 0.1727, 0.8068, 0.4893], ["O", 0.1199, 0.3929, 0.0769], ["Zn", 0.5364, 0.1649, 0.7402], ["O", 0.6806, 0.5229, 0.5738], ["Zn", 0.8081, 0.1736, 0.0695], ["Zn", 0.6862, 0.2024, 0.5709], ["O", 0.4418, 0.2979, 0.9542], ["O", 0.3883, 0.2159, 0.7127], ["O", 0.488, 0.6633, 0.5768], ["Zn", 0.9713, 0.3179, 0.4274], ["O", 0.0396, 0.7148, 0.5072], ["Mg", 0.8398, 0.5109, 0.2588], ["O", 0.5528, 0.1031, 0.5827], ["Zn", 0.0911, 0.4933, 0.5794], ["O", 0.1234, 0.6263, 0.9846], ["O", 0.5727, 0.0632, 0.8573], ["O", 0.6228, 0.5796, 0.0175], ["O", 0.8229, 0.6871, 0.6547], ["O", 0.8053, 0.4183, 0.1107], ["O", 0.6275, 0.6815, 0.7788], ["O", 0.0155, 0.8018, 0.7951], ["Zn", 0.7485, 0.9616, 0.5029], ["O", 0.286, 0.3289, 0.208], ["Zn", 0.4001, 0.3679, 0.0939], ["O", 0.401, 0.4933, 0.4054], ["Zn", 0.0304, 0.0793, 0.0917], ["O", 0.6677, 0.4894, 0.3026], ["Zn", 0.1908, 0.2608, 0.0923], ["Mg", 0.0321, 0.6106, 0.3713], ["Zn", 0.0958, 0.6273, 0.1448], ["O", 0.3409, 0.6701, 0.8172], ["O", 0.2418, 0.5859, 0.2155], ["O", 0.0623, 0.0739, 0.6975], ["O", 0.7859, 0.6563, 0.1922], ["Mg", 0.4154, 0.1845, 0.5511], ["O", 0.6691, 0.2775, 0.4365], ["O", 0.342, 0.0467, 0.8748], ["O", 0.6306, 0.2866, 0.7084], ["O", 0.8666, 0.6056, 0.9224], ["O", 0.8928, 0.3272, 0.2991], ["Zn", 0.2232, 0.4937, 0.9988], ["Zn", 0.765, 0.2882, 0.7933], ["O", 0.9473, 0.4289, 0.5575], ["Mg", 0.8135, 0.8457, 0.6965], ["O", 0.4861, 0.4754, 0.7853], ["Zn", 0.0837, 0.7842, 0.9398], ["O", 0.8037, 0.1847, 0.9057], ["Mg", 0.2881, 0.404, 0.4907], ["Mg", 0.3808, 0.7739, 0.5531], ["Mg", 0.5464, 0.8111, 0.3414], ["O", 0.4111, 0.903, 0.7014], ["O", 0.875, 0.8502, 0.3334], ["O", 0.8234, 0.1946, 0.6538], ["Zn", 0.8402, 0.7021, 0.0516], ["Mg", 0.3347, 0.7466, 0.9675], ["Zn", 0.1999, 0.0149, 0.937], ["O", 0.4632, 0.8886, 0.4618], ["Zn", 0.9803, 0.836, 0.2063], ["O", 0.7459, 0.4478, 0.8198], ["Zn", 0.4442, 0.1425, 0.9539], ["Zn", 0.2852, 0.5935, 0.3747], ["Zn", 0.5084, 0.5057, 0.939], ["O", 0.3411, 0.7852, 0.1278], ["Mg", 0.9623, 0.3674, 0.1391], ["Zn", 0.472, 0.9323, 0.8482], ["O", 0.9622, 0.2189, 0.0651], ["Zn", 0.3297, 0.0582, 0.7151], ["Zn", 0.4775, 0.6322, 0.7338], ["Zn", 0.7623, 0.4835, 0.9776], ["O", 0.1009, 0.9474, 0.4673], ["O", 0.816, 0.0083, 0.108]]}, "run_times": ["r²SCAN and HSE06 on the channel's crystal in our DFT code (4 atoms): 11 s on 16 vCPUs (Intel Xeon).", "melt, quench and vibrations of the glass with PET-MAD, 6 runs (140 atoms): 1,102 to 3,442 s each on 4 vCPUs (AMD EPYC, Intel Xeon).", "r²SCAN relaxation of the glass in our DFT code, 6 runs (140 atoms): 348 to 850 s each on 16 vCPUs (Intel Xeon).", "levels of the glass in our DFT code, once with HSE06 and twice with dielectric-dependent PBE0, 6 runs (140 atoms): 818 to 3,682 s each on 16 vCPUs (Intel Xeon).", "melt and quench of the insulator on the channel with PET-MAD, 10 runs (327 atoms): 1,669 to 2,288 s each on 16 vCPUs (AMD EPYC).", "r²SCAN relaxation of the stack in our DFT code, 10 runs (417 atoms): 431 to 1,272 s each on 16 vCPUs (Intel Xeon)."]}